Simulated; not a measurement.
{"formula": "SrTe", "space_group": "Fm-3m", "property": "surface energy and band edges", "of": {"face": "(2 1 0)", "termination": "SrTe, with SrTe at 1.49 Å beneath it as cut"}, "method": {"name": "r²SCAN+rVV10 on a slab, with HSE06 for the band edges that are marked so", "program": "dft", "known_error": "In our tests on ten faces, ionisation energies were on average 0.4 eV off in HSE06 and 0.8 in r²SCAN, and up to 1.1 and 1.7 too low (MgO), and seven faces' affinities 0.3 and 0.4 eV off on average, and up to 0.9 and 1.2; the surface energy is untested."}, "notes": ["The cut breaks 12.1 Sr–Te (3.33 Å) bonds per nm², for the two new faces together.", "The slab is bare and stoichiometric. A learned potential (PET-OMat) chose its cut and starting positions, from which r²SCAN+rVV10 relaxed it, with its middle held. A reconstruction may have been missed.", "The remaining notes are on the crystal's structure and ground state.", "The gap in r²SCAN+rVV10 is typically 20 to 30% too narrow, by our tests.", "With spin–orbit coupling a gap in r²SCAN+rVV10 is usually too narrow, so it needn't be nearer the real one than the gap without."], "values": {"surface_energy_J_per_m2": 0.63, "ionisation_energy_eV": 4.73, "electron_affinity_eV": 2.65, "ionisation_energy_hse06_eV": 4.93, "electron_affinity_hse06_eV": 2.48, "gap_at_face_eV": 2.08, "tensile_surface_stress_averaged_over_directions_N_per_m": 0.4, "outer_atoms_move_out_from_slab_middle_A": {"Sr": -0.16, "Te": 0.08}}, "measured": ["Measured on SrTe (Fm-3m): electron affinity 2.4 eV (temperature dependence of conductivity and thermionic emission)."], "structure": {"cell": {"a": 6.666}, "sites": [["Sr", "4a", 0, 0, 0], ["Te", "4b", 0.5, 0.5, 0.5]], "relaxed_in": "r²SCAN+rVV10", "starting_structure": "a calculated one from the Materials Project", "slab": {"atoms": 28, "thickness_A": 20.9, "surface_cell": {"a": 6.67, "b": 8.16, "gamma": 114.1}}}, "ground_state": {"method": "r²SCAN+rVV10", "program": "dft", "energy_above_hull_meV_per_atom": 0, "magnetic_order": "none"}, "notes_on_the_results": {"notes": ["The values leave out spin–orbit coupling, which takes the crystal's gap from 2.08 to 1.81 eV, and can move both band edges.", "Another cut of this face gives 0.65 J/m²."]}, "run_times": {"this_property": ["The learned potential PET-OMat, first guess at the structure, which DFT may not use (2 atoms): 15 s on 4 vCPUs (AMD EPYC).", "The learned potential PET-OMat, screening and relaxations of candidate slabs, 3 runs (at most 128 atoms): from 32 s (1 face) to 42 s (8 faces) on 16 vCPUs (AMD EPYC), summing to 1.8 min.", "r²SCAN+rVV10 relaxation in a fixed cell (10 atoms, 16 k-points, cell with vacuum, 4 steps): 17 s on 4 vCPUs (AMD EPYC).", "r²SCAN+rVV10 relaxation in a fixed cell, 9 runs (cell with vacuum): from 8 s (14 atoms, 16 k-points, 4 steps) to 73 s (56 atoms, 6 k-points, 4 steps) on 16 vCPUs (AMD EPYC), summing to 4.0 min.", "r²SCAN+rVV10 single point, 14 runs: from 5 s (2 atoms, 200 k-points) to 50 s (28 atoms, 4 k-points, cell with vacuum) on 4 vCPUs (AMD EPYC), summing to 4.5 min.", "r²SCAN+rVV10 single point, 6 runs (cell with vacuum): from 12 s (20 atoms, 16 k-points) to 53 s (40 atoms, 8 k-points) on 16 vCPUs (AMD EPYC), summing to 3.2 min.", "r²SCAN+rVV10 single point with band energies, 5 runs (cell with vacuum): from 9 s (14 atoms, 25 k-points, bands at 17 k-points) to 2.4 min (56 atoms, 8 k-points, bands at 14 k-points) on 16 vCPUs (AMD EPYC), summing to 4.6 min.", "r²SCAN+rVV10 single point with band energies (2 atoms, 5×5×5 k-mesh, bands at 1 k-point): 5 s on 4 vCPUs (AMD EPYC).", "HSE06 single point with band energies (2 atoms, 5×5×5 k-mesh, bands at 1 k-point): 4 s on 16 vCPUs (AMD EPYC).", "HSE06 single point, 5 runs (cell with vacuum): from 35 s (10 atoms, 9 k-points) to 16 min (28 atoms, 4 k-points) on 16 vCPUs (AMD EPYC), summing to 36 min.", "Together these used 14 vCPU-hours.", "These runs were for 5 cuts of its faces together."]}}